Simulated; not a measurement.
{"property": "core-level binding energies and their shifts (XPS)", "surface": "bare Ru(0001)", "species": "What this step leaves on the surface.", "step": "Ligand's decomposition on a metal, on bare Ru(0001): first NMe₂ is adsorbed alone; and in this step it breaks at its N–C bond", "equation": "NMe₂* → NMe* + CH₃*", "notation": "A star marks what is bound to the surface.", "molecules": ["HNMe₂, dimethylamine"], "structure_from": "r²SCAN+rVV10 in our DFT code relaxed it, after a search with a learned potential. In that functional the step's energy is -1.09 eV, where a negative one is downhill. That doesn't show that the step occurs, and the product may have lower forms.", "series": ["Core levels after a step on several surfaces: first NMe₂ is adsorbed alone; and in this step it breaks at its N–C bond, changing the surface"], "slab": "The slab was cut from the bulk crystal, with 4 atomic layers. The lowest 2 are held at the bulk's places. Here its cell has 64 Ru, 2 C, N and 6 H in all, on 1.01 nm², which makes 0.99 of the added species per nm².", "definition": "A binding energy is the energy that takes one electron out of that atom's core shell, with the other electrons relaxed and the nuclei held, as in the main line of an X-ray photoelectron spectrum (XPS). It counts from the Fermi level. For a shift from a gas, the clean face's work function is added. A shift is this line less the other, so that a positive one is a higher binding energy. Its initial-state part is the change in the depth of the shell's Kohn–Sham level without a hole, and its final-state part is the rest, which is negative where the hole is better screened. Satellites, multiplets and vibrations are left out.", "method": "Plane-wave PAW DFT in VASP 6.6.1, in r²SCAN, RPBE and PBEsol, all on that one structure, with a cutoff of 450 eV, real-space projectors, Gaussian smearing of 0.15 eV, a shifted 3×3 mesh, and the Coulomb kernel cut off across the vacuum. The PAW files are Ru, C, N_GW and H. Each energy is the difference of two self-consistent total energies, with and without the hole (ΔSCF). The hole is spherical and has no spin, and the rest of the core is frozen. The runs have no spin. The electron goes to the Fermi level. Our own classical correction, for a charge and its mirror image with the calculated dipole, takes out the repulsion of the hole's periodic images. Charges are Bader's, from critic2, and count the hole's own. They're only a rough guide to a shift, since a hole makes its atom's basin swell, and the border between two atoms of one element moves easily. So a species' gain of Bader electrons overstates what the hole draws from the slab, most of all where its atom is bonded to the surface. A bond here is a distance within about 0.4 Å of the sum of two covalent radii.", "scale": "The calculation gives only differences, so each functional is made to match one measured line of each element, which no shift depends on: N 1s at 405.52 eV in NH3 gas (as given by Jana and Herbert, 2023); C 1s at 290.84 eV in CH4 gas (as given by Wang and Chong, 2025); Ru 3d5/2 at 280 eV from the Fermi level in ruthenium (as given by the X-Ray Data Booklet).", "known_errors": "Our lab check was on faces of metals, clean and with atoms or small molecules. r²SCAN missed 19 measured shifts of the substrate's own top atoms by 0.07 eV on average, or 20% of their mean size (RPBE by 0.06 eV and PBEsol by 0.06 eV), and by 0.1 at most, and had the right sign in 15 of the 15 of 0.2 eV or more. It missed 34 binding energies by 0.20 eV on average, or 0.05% (RPBE by 0.26 eV and PBEsol by 0.27 eV), and by 0.7 at most. In a change of those from one species or surface to another it missed by 0.29 eV, or 23% of the changes' mean size. That met our own marks. It had no case like this one, with such a species on this sort of substrate, so these values' errors may be larger. On the molecules by which we chose the PAW files, r²SCAN's shifts differed on average from those of all-electron PySCF, whose whole core relaxes, by 0.04 eV for N (1%; 8 molecules; 0.02 eV in the final-state part alone), 0.05 eV for C (1%; 10 molecules; 0.03 eV in the final-state part alone) and 0.34 eV for Ru (5%; 3 molecules; 0.07 eV in the final-state part alone). In tests on Al, Cu or Ru, a line moved by 0.02 eV on average and 0.07 at most with the holes twice as far apart, at the same coverage (6 holes, in PBEsol); by 0.01 eV on average and 0.02 at most with a finer k-mesh (6 holes, in PBEsol); by 0.04 eV on average and 0.14 at most with a cutoff of 600 eV and exact projectors (6 holes, in r²SCAN). At the top of a tall species the holes' distance moved one by 0.11 eV. No thicker slab of a metal was tested. No shift of a surface species from a free molecule was checked against measurements, and such a one also has the error of the face's vacuum level. The lines are for this coverage, and include the field of the species in the other cells. In three PBEsol tests outside metals, a quarter of the coverage moved a line by 0.14 to 0.37 eV, or 14 to 27% of the species' change to the vacuum level. A line also depends on its structure: bonds 0.02 Å shorter moved one molecule's Hf 4f by 0.22 eV.", "substrate": {"about": "Its own lines are of a hole in a supercell of 96 atoms of the bulk crystal, at the slab's calculated lattice. The scales' crystals have lattices of their own, so even a pure metal's line can differ a little from the one that sets its scale.", "binding_energy_eV": {"Ru 3d5/2": {"r²SCAN": 279.99, "RPBE": 280.0, "PBEsol": 279.99}}, "clean_face's_work_function_eV": {"r²SCAN": 5.05, "RPBE": 4.87, "PBEsol": 5.17}, "work_function_with_the_species_in_r²SCAN_eV": 4.29}, "lines": [{"line": "N 1s", "atom": "N1", "which_is": "N in CH3N, bonded to C, and to 3 Ru of the surface", "atoms_like_it_with_itself": 1, "bond_lengths_ang": {"C": [1.46], "surface Ru": [2.0, 2.0, 2.01]}, "height_over_the_clean_face's_outermost_heavy_atom_ang": 1.2, "binding_energy_eV": {"r²SCAN": 397.76, "RPBE": 397.86, "PBEsol": 398.08}, "shifts": [{"from": "free HNMe2's N bonded to H and 2 C", "eV": {"r²SCAN": -2.05, "RPBE": -2.11, "PBEsol": -1.71}, "initial-state_part_in_r²SCAN_eV": 2.59, "final-state_part_in_r²SCAN_eV": -4.64}], "in_r²SCAN": {"bader_charge_without_and_with_the_hole_e": [-1.02, -1.07], "species'_gain_of_bader_electrons_with_the_hole": 0.92, "correction_for_the_hole's_images_already_included_eV": 0.0}}, {"line": "C 1s", "atom": "C2", "which_is": "C in CH3, bonded to 3 H, and to 3 Ru of the surface", "atoms_like_it_with_itself": 1, "bond_lengths_ang": {"H": [1.11, 1.11, 1.12], "surface Ru": [2.27, 2.29, 2.3]}, "height_over_the_clean_face's_outermost_heavy_atom_ang": 1.7, "binding_energy_eV": {"r²SCAN": 284.16, "RPBE": 284.24, "PBEsol": 284.29}, "shifts": [{"from": "free HNMe2's C bonded to 3 H and N", "eV": {"r²SCAN": -2.19, "RPBE": -2.24, "PBEsol": -1.94}, "initial-state_part_in_r²SCAN_eV": 1.6, "final-state_part_in_r²SCAN_eV": -3.79}], "in_r²SCAN": {"bader_charge_without_and_with_the_hole_e": [-0.39, -1.2], "species'_gain_of_bader_electrons_with_the_hole": 0.69, "correction_for_the_hole's_images_already_included_eV": -0.01}}, {"line": "C 1s", "atom": "C3", "which_is": "C in CH3N, bonded to 3 H and N", "atoms_like_it_with_itself": 1, "bond_lengths_ang": {"H": [1.09, 1.09, 1.09], "N": [1.46]}, "height_over_the_clean_face's_outermost_heavy_atom_ang": 2.7, "binding_energy_eV": {"r²SCAN": 285.17, "RPBE": 285.18, "PBEsol": 285.12}, "shifts": [{"from": "free HNMe2's C bonded to 3 H and N", "eV": {"r²SCAN": -1.19, "RPBE": -1.31, "PBEsol": -1.11}, "initial-state_part_in_r²SCAN_eV": 1.51, "final-state_part_in_r²SCAN_eV": -2.7}], "in_r²SCAN": {"bader_charge_without_and_with_the_hole_e": [0.32, -0.76], "species'_gain_of_bader_electrons_with_the_hole": 0.59, "correction_for_the_hole's_images_already_included_eV": -0.05}}, {"line": "Ru 3d5/2", "atom": "Ru4", "which_is": "surface Ru bonded to 9 Ru, and to N of the species", "atoms_like_it_with_itself": 3, "bond_lengths_ang": {"Ru": "2.59 to 2.84", "species N": [2.01]}, "height_over_the_clean_face's_outermost_heavy_atom_ang": 0.1, "binding_energy_eV": {"r²SCAN": 279.9, "RPBE": 279.89, "PBEsol": 279.89}, "shifts": [{"from": "the substrate's own line", "eV": {"r²SCAN": -0.1, "RPBE": -0.11, "PBEsol": -0.1}, "initial-state_part_in_r²SCAN_eV": -0.04, "final-state_part_in_r²SCAN_eV": -0.06}], "in_r²SCAN": {"bader_charge_without_and_with_the_hole_e": [0.17, -0.14], "range_of_the_like_atoms'_initial-state_shifts_from_this_one_eV": [-0.06, 0.02], "correction_for_the_hole's_images_already_included_eV": 0.0}}, {"line": "Ru 3d5/2", "atom": "Ru5", "which_is": "surface Ru bonded to 9 Ru, and to C of the species", "atoms_like_it_with_itself": 3, "bond_lengths_ang": {"Ru": "2.58 to 2.77", "species C": [2.3]}, "height_over_the_clean_face's_outermost_heavy_atom_ang": 0.0, "binding_energy_eV": {"r²SCAN": 279.8, "RPBE": 279.81, "PBEsol": 279.82}, "shifts": [{"from": "the substrate's own line", "eV": {"r²SCAN": -0.19, "RPBE": -0.19, "PBEsol": -0.17}, "initial-state_part_in_r²SCAN_eV": -0.15, "final-state_part_in_r²SCAN_eV": -0.04}], "in_r²SCAN": {"bader_charge_without_and_with_the_hole_e": [0.06, -0.22], "range_of_the_like_atoms'_initial-state_shifts_from_this_one_eV": [-0.07, 0.01], "correction_for_the_hole's_images_already_included_eV": 0.0}}], "agreement_of_the_functionals": {"shifts_whose_sign_they_agree_on": 4, "shifts_whose_sign_they_disagree_on": 0, "other_shifts_within_0.1_eV_of_zero_in_one_or_more": 1, "their_mean_span": "0.19 eV, or 16% of the shifts' mean size"}, "clean_face's_top_atoms'_binding_energies_in_r²SCAN_eV": ["Ru bonded to 9 Ru, 0.0 Å deep: 279.65", "Ru bonded to 12 Ru, 2.0 Å deep: 280.16"], "structure": {"about": "In Å, with z along the outward normal. The atoms with lines are numbered, and the rest of the species and the slab's nearest atoms follow.", "cell_ang": [[10.788, 0.0, 0.0], [-5.394, 9.343, 0.0], [0.0, 0.0, 20.0]], "atoms": ["N1 0.00 0.00 0.00", "C2 2.73 3.13 0.48", "C3 -0.01 0.00 1.46", "Ru4 1.43 -0.81 -1.16", "Ru5 1.36 3.88 -1.21", "H -0.91 0.49 1.83", "H 0.02 -1.03 1.83", "H 0.87 0.53 1.84", "H 1.83 3.62 0.91", "H 3.61 3.65 0.92", "H 2.75 2.10 0.89", "Ru -1.41 -0.81 -1.16", "Ru -0.02 1.63 -1.17", "Ru 2.74 1.61 -1.23", "Ru 4.03 3.91 -1.21", "Ru 1.34 2.34 -3.28", "Ru 1.35 -2.31 -3.28", "Ru 2.69 -3.08 -1.24", "Ru 2.70 0.00 -3.29", "Ru 2.71 4.69 -3.29", "Ru 4.04 -0.77 -1.24", "Ru 0.00 4.69 -3.30", "Ru -1.34 3.88 -1.24", "Ru 0.01 0.02 -3.32", "Ru 0.01 -3.15 -1.25", "Ru 0.00 6.25 -1.24", "Ru 2.71 6.29 -1.24", "Ru -2.74 1.60 -1.25", "Ru -5.36 1.54 -1.24"]}, "run_times": ["the ground state of a slab in VASP, in PBEsol and then RPBE and then r²SCAN (73 atoms): 1,350 s on 16 vCPUs (AMD EPYC).", "a core hole of a slab in VASP, in PBEsol and then RPBE and then r²SCAN, 5 runs (73 atoms): 1,494 to 2,304 s each on 16 vCPUs (AMD EPYC)."]}